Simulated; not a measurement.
{"formula": "MgTa2(P2O7)3", "space_group": "P2_1/c", "property": "electric field gradients and quadrupole couplings", "method": {"name": "r²SCAN", "program": "dft", "known_error": "In our tests on 74 crystals, 83 quadrupole couplings of various elements lay typically 10% from the measured ones, and within 25% four times in five, though small ones can be far off."}, "notes": ["The gradients are for atoms at rest. Vzz is the tensor's principal value of largest size. A coupling is the size of eQVzz/h, for the isotope's tabulated quadrupole moment Q (Stone, IAEA, INDC(NDS)-0833, 2021). A site's number counts its element's sites in the structure's order.", "Spin–orbit coupling is left out, which can move the gradients at and beside Ta. In our tests it moved some heavy elements' by next to nothing, and Bi's in Bi₂Se₃ by over half.", "The remaining notes are on the crystal's structure and ground state.", "In a wide-gap oxide of Ti, V, Nb, Ta, Mo or W, the gap in r²SCAN is typically 0 to 15% below the measured edge of absorption, by our tests.", "With spin–orbit coupling a gap in r²SCAN is usually too narrow, so it needn't be nearer the real one than the gap without."], "caution": "The crystal's structure or ground state is in some doubt; see the notes after the results.", "values": {"sites": {"Mg": {"Vzz_1e21_V_per_m2": 0.68, "asymmetry": 0.67, "Vzz_axis": "towards a neighbouring O", "isotope": "25Mg", "quadrupole_coupling_size_MHz": 3.27, "highest_NQR_line_MHz": 0.914}, "Ta": {"Vzz_1e21_V_per_m2": -5.57, "asymmetry": 0.71, "isotope": "181Ta", "quadrupole_coupling_size_MHz": 427, "highest_NQR_line_MHz": 86.6}, "P1": {"Vzz_1e21_V_per_m2": -5.58, "asymmetry": 0.61}, "P2": {"Vzz_1e21_V_per_m2": -6.04, "asymmetry": 0.67}, "P3": {"Vzz_1e21_V_per_m2": -5.64, "asymmetry": 0.65}, "O1": {"Vzz_1e21_V_per_m2": 16.0, "asymmetry": 0.06, "isotope": "17O", "quadrupole_coupling_size_MHz": 9.9, "highest_NQR_line_MHz": 2.97}, "O2": {"Vzz_1e21_V_per_m2": 9.85, "asymmetry": 0.07, "isotope": "17O", "quadrupole_coupling_size_MHz": 6.1, "highest_NQR_line_MHz": 1.83}, "O3": {"Vzz_1e21_V_per_m2": 8.33, "asymmetry": 0.14, "isotope": "17O", "quadrupole_coupling_size_MHz": 5.16, "highest_NQR_line_MHz": 1.54}, "O4": {"Vzz_1e21_V_per_m2": 8.38, "asymmetry": 0.04, "isotope": "17O", "quadrupole_coupling_size_MHz": 5.19, "highest_NQR_line_MHz": 1.56}, "O5": {"Vzz_1e21_V_per_m2": 10.2, "asymmetry": 0.04, "isotope": "17O", "quadrupole_coupling_size_MHz": 6.3, "highest_NQR_line_MHz": 1.89}, "O6": {"Vzz_1e21_V_per_m2": 10.0, "asymmetry": 0.04, "isotope": "17O", "quadrupole_coupling_size_MHz": 6.2, "highest_NQR_line_MHz": 1.86}, "O7": {"Vzz_1e21_V_per_m2": 8.21, "asymmetry": 0.04, "isotope": "17O", "quadrupole_coupling_size_MHz": 5.08, "highest_NQR_line_MHz": 1.52}, "O8": {"Vzz_1e21_V_per_m2": 10.2, "asymmetry": 0.04, "isotope": "17O", "quadrupole_coupling_size_MHz": 6.31, "highest_NQR_line_MHz": 1.89}, "O9": {"Vzz_1e21_V_per_m2": 9.87, "asymmetry": 0.06, "isotope": "17O", "quadrupole_coupling_size_MHz": 6.11, "highest_NQR_line_MHz": 1.83}, "O10": {"Vzz_1e21_V_per_m2": 14.3, "asymmetry": 0.32, "isotope": "17O", "quadrupole_coupling_size_MHz": 8.87, "highest_NQR_line_MHz": 2.61}, "O11": {"Vzz_1e21_V_per_m2": 10.3, "asymmetry": 0.16, "isotope": "17O", "quadrupole_coupling_size_MHz": 6.37, "highest_NQR_line_MHz": 1.9}}}, "structure": {"cell": {"a": 6.541, "b": 7.945, "c": 16.662, "beta": 112.23}, "sites": [["Mg", "2a", 0, 0, 0], ["Ta", "4e", 0.2964, 0.0217, 0.3333], ["P", "4e", 0.1782, 0.6036, 0.3384], ["P", "4e", 0.2053, 0.1165, 0.5181], ["P", "4e", 0.4479, 0.6076, 0.6649], ["O", "2c", 0, 0, 0.5], ["O", "4e", -0.0048, 0.0756, 0.2544], ["O", "4e", 0.135, 0.5056, 0.405], ["O", "4e", 0.168, 0.2155, 0.0466], ["O", "4e", 0.2025, 0.7048, 0.8542], ["O", "4e", 0.2403, 0.1117, 0.4316], ["O", "4e", 0.2705, 0.6317, 0.5795], ["O", "4e", 0.3653, 0.5753, 0.7386], ["O", "4e", 0.3882, 0.2441, 0.3072], ["O", "4e", 0.4062, 0.5554, 0.3305], ["O", "4e", 0.3989, 0.0232, 0.5866]], "relaxed_in": "r²SCAN", "starting_structure": "a guess, made by putting other elements into another crystal's structure, and relaxing or resizing it with learned potentials"}, "ground_state": {"method": "r²SCAN", "program": "dft", "energy_above_hull_meV_per_atom": 0, "magnetic_order": "none"}, "notes_on_the_results": {"notes": ["The remaining notes are on the crystal's structure and ground state.", "The ground state's band edges weren't searched for again with spin–orbit coupling, so its gap with that may be too wide."]}, "run_times": {"this_property": ["r²SCAN single point with electric field gradients (60 atoms, 48 k-points): 29 s on 16 vCPUs (AMD EPYC)."]}}